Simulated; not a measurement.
{"formula": "CsAu2AsS4", "space_group": "I222", "property": "Mössbauer parameters", "of": {"nucleus": "197Au"}, "method": {"name": "r²SCAN+rVV10", "program": "dft", "known_error": "Those of linear gold(I) were 11 to 38% too small, and those of square-planar gold(III) up to 1.9 mm/s off, most of all where the measured one is near zero."}, "notes": ["Spin–orbit coupling is left out, which can move the gradients at and beside Au. In our tests it moved some heavy elements' by next to nothing, and Bi's in Bi₂Se₃ by over half.", "The remaining notes are on the crystal's structure and ground state.", "The gap in r²SCAN+rVV10 is typically 20 to 30% too narrow, by our tests."], "structure": {"cell": {"a": 6.18, "b": 8.133, "c": 8.877}, "sites": [["Cs", "2a", 0, 0, 0], ["Au", "4j", 0, 0.5, 0.1672], ["As", "2c", 0, 0, 0.5], ["S", "8k", 0.1937, 0.1614, 0.3525]], "relaxed_in": "r²SCAN+rVV10", "starting_structure": "a calculated one from the Alexandria database"}, "values": {"sites": {"Au": {"isomer_shift_mm_per_s": null, "quadrupole_splitting_mm_per_s": -5.22, "Vzz_1e21_V_per_m2": -48.7, "asymmetry": 0.25, "Vzz_axis": "towards a neighbouring S"}}}, "ground_state": {"method": "r²SCAN+rVV10", "program": "dft", "energy_above_hull_meV_per_atom": 40, "magnetic_order": "none"}, "notes_on_the_results": {"notes": ["The parameters are for atoms at rest. Velocities are for the γ ray of 77.3 keV. The splitting has the sign of eQVzz, for the ground level's tabulated quadrupole moment Q of +547 mb (Stone, IAEA, INDC(NDS)-0833, 2021).", "At Au the isomer shift comes out as +2.14 mm/s.", "By Löwdin's projections in the DFT code, Au's d orbitals hold 9.67 electrons, and dxy + dx²−y² − (dxz + dyz)/2 − dz² is +0.24, with z along the axis of Vzz. These counts move charge from anions to cations, so they compare only between sites with like neighbours, and to about 0.03 electron. A positive imbalance makes Vzz more positive, but uneven p orbitals, which aren't counted, often outweigh it.", "The isomer shift is against a source in Pt, from the density at the nucleus by a straight line that is fitted to the measured shifts of 12 sites. It misses those by nearly a fifth of their range, so the shift isn't given as a value."]}, "run_times": {"this_property": ["r²SCAN+rVV10 single point with electric field gradients (8 atoms, 192 k-points): 22 s on 4 vCPUs (Intel Xeon).", "r²SCAN+rVV10 single point (8 atoms, 192 k-points): 31 s on 4 vCPUs (Intel Xeon).", "Together these used 3.5 vCPU-minutes."]}}